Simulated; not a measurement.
{"formula": "La4PNSe2", "space_group": "P2/m", "property": "electric field gradients and quadrupole couplings", "method": {"name": "r²SCAN+rVV10", "program": "dft", "known_error": "In our tests on 74 crystals, 83 quadrupole couplings of various elements lay typically 10% from the measured ones, and within 25% four times in five, though small ones can be far off."}, "notes": ["The gradients are for atoms at rest. Vzz is the tensor's principal value of largest size. A coupling is the size of eQVzz/h, for the isotope's tabulated quadrupole moment Q (Stone, IAEA, INDC(NDS)-0833, 2021). A site's number counts its element's sites in the structure's order."], "caution": "Some of these results are doubtful; see the notes after them.", "values": {"sites": {"La1": {"Vzz_1e21_V_per_m2": -4.27, "asymmetry": 0.28, "isotope": "139La", "quadrupole_coupling_size_MHz": 21.3, "highest_NQR_line_MHz": 4.52}, "La2": {"Vzz_1e21_V_per_m2": 3.85, "asymmetry": 0.35, "isotope": "139La", "quadrupole_coupling_size_MHz": 19.2, "highest_NQR_line_MHz": 4.06}, "P": {"Vzz_1e21_V_per_m2": 0.5, "asymmetry": 0.36}, "N": {"Vzz_1e21_V_per_m2": -0.39, "asymmetry": 0.45, "Vzz_axis": "at 16° to its shortest bond (to La)", "isotope": "14N", "quadrupole_coupling_size_MHz": 0.192, "highest_NQR_line_MHz": 0.165}, "Se1": {"Vzz_1e21_V_per_m2": 2.15, "asymmetry": 0.48}, "Se2": {"Vzz_1e21_V_per_m2": -1.79, "asymmetry": 0.47}}}, "structure": {"cell": {"a": 7.119, "b": 4.102, "c": 7.36, "beta": 108.72}, "sites": [["La", "2m", 0.2798, 0, 0.7885], ["La", "2n", 0.2598, 0.5, 0.2219], ["P", "1a", 0, 0, 0], ["N", "1e", 0.5, 0.5, 0], ["Se", "1f", 0, 0.5, 0.5], ["Se", "1g", 0.5, 0, 0.5]], "relaxed_in": "r²SCAN+rVV10", "starting_structure": "a calculated one from the Alexandria database"}, "ground_state": {"method": "r²SCAN+rVV10", "program": "dft", "energy_above_hull_meV_per_atom": 67, "magnetic_order": "none"}, "notes_on_the_results": {"notes": ["By Löwdin's projections, N's p orbital along the axis of Vzz holds 1.38 electrons, and the two across it 1.38 each on average. These counts move charge from anions to cations, so they compare only between sites with like neighbours, and to about 0.03 electron. In our tests an imbalance of under 0.2 electron followed the gradient poorly.", "At La1, La2, P, Se1 and Se2, a coarser mesh of k-points may change the gradient by up to a quarter, or by 0.04 × 10²¹ V/m² where it is small."]}, "run_times": {"this_property": ["r²SCAN+rVV10 single point with electric field gradients, 2 runs (8 atoms): 25 s (972 k-points) and 45 s (1,936 k-points) on 16 vCPUs (AMD EPYC).", "r²SCAN+rVV10 single point (8 atoms, 420 k-points): 21 s on 16 vCPUs (AMD EPYC).", "Together these used 24 vCPU-minutes."]}}